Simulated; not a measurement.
{"formula": "Rb4YbI6", "space_group": "R-3c", "property": "effective masses", "method": {"name": "r²SCAN+rVV10 without spin–orbit coupling or phonons, as the bare bands' conductivity masses, averaged over each edge's carriers at 300 K", "program": "The DFT code and BoltzTraP2 26.3.1"}, "notes": ["A carrier's mass is the harmonic mean over directions.", "The distance to the next band is the least at one k-point, among the states within 0.1 eV of the edge.", "Spin–orbit coupling on its heavy atoms can change the masses markedly.", "Values are capped at 50 mₑ. A heavier mass is only rough, and the interpolation's noise can make it far too light.", "Coordinates of k are in the reciprocal axes of the conventional cell.", "The remaining notes are on the crystal's structure and ground state.", "r²SCAN binds trivalent Yb too weakly, by about 0.6 eV for each Yb atom beyond its usual error, and divalent YbCl₂ by 0.4, in our tests against measurement.", "r²SCAN puts ytterbium's filled 4f states too high, so the real gap may be much wider than r²SCAN's.", "The ground state's band edges weren't searched for again with spin–orbit coupling, so its gap with that may be too wide. The ground state's two gaps alone don't show whether spin–orbit coupling has inverted the bands.", "With spin–orbit coupling a gap in r²SCAN+rVV10 is usually too narrow, unless the bands are inverted, so it needn't be nearer the real one than the gap without."], "caution": "Some of these results are doubtful; see the notes after them.", "values": {"electron_mass_mₑ": 0.33, "electron_masses_by_direction_mₑ": {"in the ab plane": 0.35, "along c": 0.3}, "electron_density_of_states_mass_mₑ": 0.32, "effective_density_of_conduction_states_at_300_K_per_cm3": 4.6e+18, "conduction_bottom_at": "Γ", "distance_to_the_next_conduction_band_eV": 0.77, "hole_mass_mₑ": "over 50", "hole_masses_by_direction_mₑ": {"in the ab plane": "over 50", "along c": "over 50"}, "hole_density_of_states_mass_mₑ": "over 50", "valence_top_at": "zone-boundary point k = (0, 0.5, 1)", "distance_to_the_next_valence_band_eV": 0.0}, "structure": {"cell": {"a": 13.993, "c": 17.349}, "sites": [["Rb", "6a", 0, 0, 0.25], ["Rb", "18e", 0.3817, 0, 0.25], ["Yb", "6b", 0, 0, 0], ["I", "36f", 0.0335, 0.1963, 0.396]], "relaxed_in": "r²SCAN+rVV10", "starting_structure": "a calculated one from the Materials Project"}, "ground_state": {"method": "r²SCAN+rVV10", "program": "dft", "energy_above_hull_meV_per_atom": 0, "magnetic_order": "none"}, "notes_on_the_results": {"notes": ["The valence band comes within 0.02 eV of its top at Γ too.", "Holes, whose edge lies at the zone-boundary point k = (0, 0.5, 1): 2900 mₑ in the ab plane and 1900 along c, with a harmonic mean of 2500. Their band comes within 0.02 eV of that edge at Γ, where the gap counts as direct. Their density-of-states mass, with all bands and valleys, is 75 mₑ. At the edge's own wavevector, the next band lies 0.01 eV lower. Among the states within 0.1 eV of the edge, that vertical distance falls to zero.", "The gap of these bands, 0.96 eV, is well under HSE06's, 3.14, so their edges may be other states than the real ones, or have other shapes.", "The interpolation failed our checks on a uniform k-mesh of 54 points, so these masses are from one of 500, with any finer points near the band edges.", "r²SCAN+rVV10 puts ytterbium's filled 4f states too high, so the holes here may be theirs where a real crystal's aren't."], "on_the_method": {"known_error": "We have no test on bands as narrow as its holes', whose masses depend strongly on the functional, and whose real carriers often hop as small polarons."}}, "run_times": {"this_property": ["r²SCAN+rVV10 single point with band energies, 19 runs (22 atoms, 32 k-points): from 13 s (bands at 1 k-point) to 3.4 min (bands at 320 k-points) on 16 vCPUs (AMD EPYC), summing to 26 min.", "BoltzTraP2, band interpolation and Boltzmann transport, 3 runs (22 atoms, 15 bands): from 4 s (144 irreducible k-points) to 39 s (766 irreducible k-points) on 4 vCPUs (Intel Xeon), summing to 62 s.", "Together these used 7.1 vCPU-hours."]}}